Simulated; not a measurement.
{"series": "Loss of Me from AlMeₙ(OMe)₃₋ₙ as a radical, in the gas", "what_changes": "the number of Me ligands, n", "about": "These values are gathered from the members' own records, and the series may have further members that aren't given here. A pair of members is compared in the methods that have both. The methods disagree on it if two put it in opposite orders, each by more than any stated margin, and it's otherwise too close to tell if one is within that margin. Signs are counted likewise. A percentage is null where the mean size is within the margin. Agreement between methods doesn't show that they're right.", "quantities": [{"quantity": "the reaction's enthalpy at 298 K, in kJ/mol", "methods_and_checks": ["Single points, in Gaussian bases, on PBE0-D3(BJ) structures, with shared vibrational and spin–orbit terms. CCSD(T) is in a triple-zeta basis, with MP2's correction to quadruple zeta. A member may never have been made. The check that follows covers only the members that are marked as within it. On 36 measured main-group bond enthalpies (nearly all to H, halogens or alkyls, and none of them to Ga or In), ωB97M-V is off by a mean of 10 kJ/mol (3.1%), and passes the marks that were set beforehand."], "members": [{"member": "AlMe(OMe)2", "ωB97M-V": 366.1, "PBE0-D3(BJ)": 340.3, "r²SCAN-D4": 326.4, "ωB97M(2)": 355.4, "CCSD(T)": 351.6}, {"member": "AlMe2(OMe)", "ωB97M-V": 356.5, "PBE0-D3(BJ)": 332.0, "r²SCAN-D4": 319.2, "ωB97M(2)": 350.8, "CCSD(T)": 344.7}, {"member": "AlMe3", "ωB97M-V": 356.5, "PBE0-D3(BJ)": 332.0, "r²SCAN-D4": 319.8, "ωB97M(2)": 351.7, "CCSD(T)": 344.5}], "agreement": {"margin": 4.0, "all methods": {"on_each_member's_sign": {"agree": 3, "disagree": 0}, "on_each_pair's_order": {"agree": 1, "disagree": 0, "too_close_to_tell": 2}}, "PBE0-D3(BJ) against ωB97M-V": {"on_each_member's_sign": {"agree": 3, "disagree": 0}, "on_each_pair's_order": {"agree": 2, "disagree": 0, "too_close_to_tell": 1}, "mean_difference": -24.9, "mean_absolute_difference_as_percent_of_the_mean_size": 6.9, "mean_absolute_difference_in_changes_between_members_as_percent_of_their_mean_size": 13.5}, "r²SCAN-D4 against ωB97M-V": {"on_each_member's_sign": {"agree": 3, "disagree": 0}, "on_each_pair's_order": {"agree": 2, "disagree": 0, "too_close_to_tell": 1}, "mean_difference": -37.9, "mean_absolute_difference_as_percent_of_the_mean_size": 10.5, "mean_absolute_difference_in_changes_between_members_as_percent_of_their_mean_size": 31.3}, "ωB97M(2) against ωB97M-V": {"on_each_member's_sign": {"agree": 3, "disagree": 0}, "on_each_pair's_order": {"agree": 1, "disagree": 0, "too_close_to_tell": 2}, "mean_difference": -7.07, "mean_absolute_difference_as_percent_of_the_mean_size": 2.0, "mean_absolute_difference_in_changes_between_members_as_percent_of_their_mean_size": 61.5}, "CCSD(T) against ωB97M-V": {"on_each_member's_sign": {"agree": 3, "disagree": 0}, "on_each_pair's_order": {"agree": 2, "disagree": 0, "too_close_to_tell": 1}, "mean_difference": -12.8, "mean_absolute_difference_as_percent_of_the_mean_size": 3.5, "mean_absolute_difference_in_changes_between_members_as_percent_of_their_mean_size": 28.1}}}, {"quantity": "the length of the bond that breaks, in Å", "methods_and_checks": ["Relaxed in PBE0-D3(BJ), in the DFT code. On 33 measured gas-phase bond lengths, PBE0-D3(BJ) is off by a mean of 0.009 Å (0.5%), and passes the marks that were set beforehand."], "members": [{"member": "AlMe(OMe)2", "PBE0-D3(BJ)": 1.937}, {"member": "AlMe2(OMe)", "PBE0-D3(BJ)": 1.952}, {"member": "AlMe3", "PBE0-D3(BJ)": 1.958}]}]}